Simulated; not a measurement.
{"formula": "La", "space_group": "P6_3/mmc", "property": "relaxed structure and ground state", "method": {"name": "vdW-DF2", "program": "VASP 6.6.1", "in_general": "The crystal is relaxed with density functional theory in VASP, a plane-wave PAW code, using vdW-DF2, a nonlocal van der Waals functional, with spin. DFT starts from a learned potential's guess (PET-MAD or PET-OMat) where that lies near the starting structure, and from the starting structure too where the guess goes far. A few collinear magnetic orders are tried wherever a moment survives, and the relaxation keeps the starting symmetry unless such an order lowers it. All this is at 0 K, for perfectly ordered crystals, without zero-point energy, spin–orbit coupling or a Hubbard U. VASP gives the energies, forces and stresses, and our own optimiser moves the atoms and the cell, with the stress corrected for the finite cutoff."}, "notes": ["Formation energy: 0.000 eV per atom, from double hcp La (space group P6_3/mmc)."], "values": {"volume_Å3_per_atom": 40.85, "density_g_per_cm3": 5.65, "formation_energy_eV_per_atom": 0.0, "band_gap_eV": 0.0, "magnetic_order": "none"}, "structure": {"cell": {"a": 3.888, "c": 12.482}, "sites": [["La", "2a", 0, 0, 0], ["La", "2c", "1/3", "2/3", 0.25]], "relaxed_in": "vdW-DF2", "starting_structure": "a measured one from the Crystallography Open Database", "before_relaxation": {"space_group": "P6_3/mmc", "cell": {"a": 3.77, "c": 12.159}, "sites": [["La", "2a", 0, 0, 0], ["La", "2c", "1/3", "2/3", 0.25]]}}, "measured": ["Measured at an unlisted temperature: a = 3.770 Å and c = 12.159 Å (Wyckoff, Crystal Structures, volume 1, 1963; COD 9008525). The relaxed volume is 9.2% larger."], "notes_on_the_results": {"notes": ["Relaxed La: space group P6_3/mmc, 4 atoms in the primitive cell, 40.85 Å³ per atom, 5.65 g/cm³", "Neighbours: La1 has 12 La (6 at 3.84 and 6 at 3.89 Å) [cuboctahedron]. La2 has 12 La (6 at 3.84 and 6 at 3.89 Å) [anticuboctahedron].", "Magnetism: no moments. No lower state came from starting with parallel spins.", "Band gap (vdW-DF2): none, so it is a metal. The density of states at the Fermi level, averaged over about 0.1 eV, is 1.90 per eV per atom."]}, "run_times": {"this_calculation": ["VASP, vdW-DF2 single point, 3 runs (4 atoms, light settings): from 28 s (192 k-points) to 42 s (192 k-points, spin-polarised) on 16 vCPUs, summing to 1.7 min.", "The learned potential PET-OMat, finite-difference Hessian to precondition DFT's relaxation, 2 runs (4 atoms): 11 to 13 s each on 4 vCPUs (AMD EPYC).", "VASP, vdW-DF2 relaxation, 2 runs (4 atoms, 4 steps): 3.0 min (192 k-points) and 3.0 min (980 k-points) on 16 vCPUs.", "VASP, vdW-DF2 single point with band energies (4 atoms, 400 k-points, bands at 90 k-points): 99 s on 16 vCPUs (Intel Xeon).", "Together these used 2.5 vCPU-hours."]}}